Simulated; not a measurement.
{"formula": "C6H6N2O", "space_group": "P2_1/c", "property": "electric field gradients and quadrupole couplings", "method": {"name": "r²SCAN+rVV10", "program": "dft", "known_error": "In our tests on 74 crystals, 83 quadrupole couplings of various elements lay typically 10% from the measured ones, and within 25% four times in five, though small ones can be far off."}, "notes": ["The gradients are for atoms at rest. Vzz is the tensor's principal value of largest size. A coupling is the size of eQVzz/h, for the isotope's tabulated quadrupole moment Q (Stone, IAEA, INDC(NDS)-0833, 2021). A site's number counts its element's sites in the structure's order.", "Our tests had no ²H, and no ¹⁴N in a molecule. Where water or a CH₃, NH₃ or NH₄ group turns, a measured coupling is an average, and can be far smaller.", "The remaining notes are on the crystal's structure and ground state.", "In a crystal of molecules, the gap in r²SCAN+rVV10 was typically 35 to 45% narrower than by G₀W₀ in our tests."], "structure": {"cell": {"a": 9.992, "b": 5.662, "c": 9.882, "beta": 100.2}, "sites": [["C", "4e", 0.0877, 0.0691, 0.1735], ["C", "4e", 0.1567, 0.1872, 0.5147], ["C", "4e", 0.1866, 0.5974, 0.66], ["C", "4e", 0.2556, 0.1543, 0.9903], ["C", "4e", 0.2728, 0.5539, 0.5663], ["C", "4e", 0.3776, 0.7279, 0.5411], ["H", "4e", 0.0176, 0.0356, 0.2437], ["H", "4e", 0.1414, 0.0205, 0.46], ["H", "4e", 0.1932, 0.7592, 0.7194], ["H", "4e", 0.3197, 0.1929, 0.9154], ["H", "4e", 0.4082, 0.6517, 0.2408], ["H", "4e", 0.494, 0.4992, 0.1261], ["O", "4e", 0.4094, 0.7569, 0.9251], ["N", "4e", 0.0733, 0.2276, 0.6041], ["N", "4e", 0.433, 0.6354, 0.1458]], "relaxed_in": "r²SCAN+rVV10", "starting_structure": "a measured one from the Crystallography Open Database"}, "values": {"sites": {"C1": {"Vzz_1e21_V_per_m2": 3.25, "asymmetry": 0.59}, "C2": {"Vzz_1e21_V_per_m2": 3.2, "asymmetry": 0.59}, "C3": {"Vzz_1e21_V_per_m2": 3.0, "asymmetry": 0.16}, "C4": {"Vzz_1e21_V_per_m2": 3.08, "asymmetry": 0.14}, "C5": {"Vzz_1e21_V_per_m2": 2.91, "asymmetry": 0.48}, "C6": {"Vzz_1e21_V_per_m2": 3.66, "asymmetry": 0.33}, "H1": {"Vzz_1e21_V_per_m2": 2.67, "asymmetry": 0.07, "isotope": "2H", "quadrupole_coupling_size_MHz": 0.185, "highest_NQR_line_MHz": 0.142}, "H2": {"Vzz_1e21_V_per_m2": 2.76, "asymmetry": 0.05, "isotope": "2H", "quadrupole_coupling_size_MHz": 0.191, "highest_NQR_line_MHz": 0.146}, "H3": {"Vzz_1e21_V_per_m2": 2.85, "asymmetry": 0.08, "isotope": "2H", "quadrupole_coupling_size_MHz": 0.197, "highest_NQR_line_MHz": 0.152}, "H4": {"Vzz_1e21_V_per_m2": 2.87, "asymmetry": 0.05, "isotope": "2H", "quadrupole_coupling_size_MHz": 0.198, "highest_NQR_line_MHz": 0.151}, "H5": {"Vzz_1e21_V_per_m2": 3.23, "asymmetry": 0.17, "isotope": "2H", "quadrupole_coupling_size_MHz": 0.223, "highest_NQR_line_MHz": 0.177}, "H6": {"Vzz_1e21_V_per_m2": 2.97, "asymmetry": 0.18, "isotope": "2H", "quadrupole_coupling_size_MHz": 0.205, "highest_NQR_line_MHz": 0.163}, "O": {"Vzz_1e21_V_per_m2": -13.7, "asymmetry": 0.53, "isotope": "17O", "quadrupole_coupling_size_MHz": 8.46, "highest_NQR_line_MHz": 2.42}, "N1": {"Vzz_1e21_V_per_m2": -10.1, "asymmetry": 0.39, "Vzz_axis": "at 59° to its shortest bond (to C)", "isotope": "14N", "quadrupole_coupling_size_MHz": 4.98, "highest_NQR_line_MHz": 4.22}, "N2": {"Vzz_1e21_V_per_m2": -5.72, "asymmetry": 0.37, "Vzz_axis": "at 88° to the line to its nearest atom, an H", "isotope": "14N", "quadrupole_coupling_size_MHz": 2.82, "highest_NQR_line_MHz": 2.38}}}, "ground_state": {"method": "r²SCAN+rVV10", "program": "dft", "energy_above_hull_meV_per_atom": 181, "magnetic_order": "none"}, "notes_on_the_results": {"notes": ["By Löwdin's projections, N1's p orbital along the axis of Vzz holds 1.62 electrons, and the two across it 1.13 each on average; N2's p orbital along the axis of Vzz holds 1.61 electrons, and the two across it 1.30 each on average. These counts move charge from anions to cations, so they compare only between sites with like neighbours, and to about 0.03 electron. In our tests such counts followed large changes of a gradient, but not always those of about 10%.", "The remaining notes are on the crystal's structure and ground state.", "Its volume ends 5% smaller than in the measured structure from which it began. The calculation leaves out thermal and zero-point expansion."]}, "run_times": {"this_property": ["r²SCAN+rVV10 single point with electric field gradients (60 atoms, 72 k-points): 15 s on 16 vCPUs (AMD EPYC).", "r²SCAN+rVV10 single point (60 atoms, 72 k-points): 23 s on 16 vCPUs (AMD EPYC).", "Together these used 10 vCPU-minutes."]}}